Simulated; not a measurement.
{"formula": "CoB", "space_group": "Pnma", "property": "orbital make-up of the electronic states", "method": {"name": "r²SCAN, with Löwdin's projections of the states", "program": "our DFT code", "known_error": "In our tests on 61 crystals, our DFT code and VASP agreed within 0.05 eV on a centre and 1 point on a share nine times in ten, but another choice of orbitals often changes a share by 10 to 60% of itself, and typically moves a centre by 0.1 eV, or by 0.3 for an early metal's d and 0.7 for a metal's p."}, "notes": ["Our DFT code projects the states on free atoms' orbitals, made orthogonal by Löwdin's method, and our own script averages over energy, so counts and shares are approximate.", "A shell's centre is the mean energy of the middle 80% of its filled states, over all its element's atoms, and its marks are the means around their 10% and 90% points. Its count includes its share of the bonds, so a formally empty shell has one too.", "Energies are from the Fermi level, and states are counted down to −12 eV, or −17 for B 2p. A shell may have gaps between its marks, so its centre is a mean and needn't be a level. Weight in a distant band can pull a mark far out, and the centre too.", "Densities of states are of both spins, and are converged to about 5%, except beside narrow peaks and in dips. Those at the Fermi level are averaged over about 0.1 eV, so beside a steep edge they take in its tail.", "The rest of the states lies in shells that aren't named, such as most elements' outer s, or in no orbital, as between the atoms. Most metals' empty p shells aren't projected on, so their neighbours' counts and shares take in part of that weight."], "caution": "The crystal's structure or ground state is in some doubt; see the notes after the results.", "values": {"filled_shells": {"Co 3d": {"electrons_per_atom": 7.9, "centre_eV": -2.34, "lower_mark_eV": -5.4, "upper_mark_eV": -0.6}, "B 2p": {"electrons_per_atom": 2.6, "centre_eV": -5.8, "lower_mark_eV": -10.3, "upper_mark_eV": -2.7}}, "states_at_the_fermi_level_per_eV_per_atom": 0.11, "mean_states_per_eV_per_atom_in_ranges_from_the_fermi_level": {"−1.5 to 0 eV": 1.14, "−0.3 to 0 eV": 0.34, "0 to 0.3 eV": 0.14, "0 to 1.5 eV": 0.38}, "shares_at_the_fermi_level_percent": {"Co 3d": 85, "B 2p": 12, "the rest": 3}, "states_at_the_fermi_level_per_eV_per_atom_of_its_element": {"Co 3d": 0.2, "B 2p": 0.026}}, "structure": {"cell": {"a": 5.114, "b": 3.044, "c": 3.881}, "sites": [["Co", "4c", 0.1772, 0.25, 0.1276], ["B", "4c", 0.0322, 0.25, 0.6251]], "relaxed_in": "r²SCAN", "starting_structure": "a measured one from the Crystallography Open Database"}, "ground_state": {"method": "r²SCAN", "program": "our DFT code", "energy_above_hull_meV_per_atom": 0, "magnetic_order": "none"}, "notes_on_the_results": {"notes": ["Within 1.5 eV of the Fermi level the density of states, per eV and atom and averaged over about 0.1 eV, is highest (2.15) at −0.90 eV. It stays above half of that from −1.38 to −0.38 eV. Within 1.5 eV of the Fermi level it is lowest (0.10) at +0.05 eV.", "The remaining notes are on the crystal's structure and ground state.", "The ground state's bands, in r²SCAN, touch or overlap only slightly, and that functional can close a real gap."]}, "run_times": {"this_property": ["Our DFT code, r²SCAN single point with density of states (8 atoms, 756 k-points, 4,862-point k-mesh for the density of states): 9 s on 16 vCPUs (AMD EPYC)."]}}